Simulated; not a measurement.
{"formula": "ScTa4C5", "space_group": "R-3m", "property": "surface energy and work function", "of": {"face": "(1 0 -1 10)", "termination": "ScTa4C5, with ScTa4C5 at 2.25 Å beneath it as cut"}, "method": {"name": "r²SCAN on a slab", "program": "dft", "known_error": "In our r²SCAN tests, work functions were 0.2 eV too low on average and up to 0.7 (37 faces of 16 crystals), and five elements' mean surface energies within 21% of measurement; compounds' are untested."}, "notes": ["The surface stress is rough: in our test on one face of a metal, it went from 0.8 to 1.9 N/m with the mesh and the thickness.", "The cut breaks 27.7 Ta–Ta (3.14 to 3.18 Å), 15.9 Ta–C (2.19 to 2.25 Å), 7.9 Sc–Ta (3.20 Å), 4.0 Sc–C (2.32 Å) and 4.0 Sc–Sc (3.17 Å) bonds per nm², for the two new faces together.", "The slab is bare and stoichiometric. A learned potential (PET-OMat) chose its cut and starting positions, from which r²SCAN relaxed it. A reconstruction may have been missed, and no other thickness was tried.", "The values leave out spin–orbit coupling."], "values": {"surface_energy_J_per_m2": 1.68, "work_function_eV": 3.57, "tensile_surface_stress_averaged_over_directions_N_per_m": 3.7, "outer_atoms_move_out_from_slab_middle_A": {"C": 0.03, "Ta": -0.15, "Sc": 0.04}}, "structure": {"cell": {"a": 3.171, "c": 39.051}, "sites": [["Sc", "3a", 0, 0, 0], ["Ta", "6c", 0, 0, 0.1993], ["Ta", "6c", 0, 0, 0.4007], ["C", "3b", 0, 0, 0.5], ["C", "6c", 0, 0, 0.101], ["C", "6c", 0, 0, 0.297]], "relaxed_in": "r²SCAN", "starting_structure": "a calculated one, made by putting other elements into a structure from the Materials Project or the Crystallography Open Database and relaxing it with the learned potential PET-OMat", "slab": {"atoms": 50, "thickness_A": 11.2, "surface_cell": {"a": 3.17, "b": 15.91, "gamma": 90.0}}}, "ground_state": {"method": "r²SCAN", "program": "dft", "energy_above_hull_meV_per_atom": 34, "magnetic_order": "none"}, "notes_on_the_results": {"notes": ["The remaining notes are on the crystal's structure and ground state.", "Another structure of this formula, one from our own calculations in space group I4/m, lies 33 meV per atom below the crystal."]}, "run_times": {"this_property": ["The learned potential PET-OMat, first guess at the structure, which DFT may not use (10 atoms): 6 s on 4 vCPUs (AMD EPYC).", "The learned potential PET-OMat, screening and relaxations of candidate slabs, 3 runs (at most 112 atoms): from 25 s (1 face) to 2.8 min (14 faces) on 16 vCPUs (AMD EPYC), summing to 4.4 min.", "r²SCAN relaxation in a fixed cell (50 atoms, 36 k-points, cell with vacuum, 7 steps): 6 s on one H100 GPU.", "r²SCAN relaxation in a fixed cell, 2 runs (cell with vacuum): 22 s (20 atoms, 84 k-points, 5 steps) and 2.0 min (40 atoms, 36 k-points, 7 steps) on 16 vCPUs (Intel Xeon).", "r²SCAN single point, 5 runs: from 27 s (20 atoms, 180 k-points, cell with vacuum) to 2.5 min (40 atoms, 90 k-points, cell with vacuum) on 16 vCPUs (Intel Xeon), summing to 5.7 min.", "r²SCAN single point (10 atoms, 2,088 k-points): 4 s on one H100 GPU.", "Together these used 3.3 vCPU-hours and 10 s of an H100.", "These runs were for 3 cuts of its faces together."]}}